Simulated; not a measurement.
{"material": "amorphous SiO₂/largely crystalline HfO₂ with an oxide layer of 75% Ca and 25% Na", "family": "dipole layers between amorphous silica and largely crystalline hafnia", "design": {"dopant": "Ca", "codopant": "Na", "share": 25}, "added_cations_1e14_per_cm2": {"Ca": 5.44, "Na": 1.81}, "method": "Learned potentials made this structure. NEP89 quenched the two films, and PET-MAD relaxed them, and then, with every mass set to 25 u, melted the middle of the stack at 5000 K, held it at 3200 K for 4.5 ps, cooled it to 1400 K in 9 ps and then to 100 K, and relaxed it. r²SCAN at 500 eV (PAW, Γ point, dipole correction) then relaxed it for up to 12 steps, towards 0.12 eV/Å. Atoms tagged 0 stayed where the potentials put them, and those tagged 2 moved as one body. The undoped stacks' and crystalline oxides' values were calculated beforehand in the DFT code, with the same PAW files. A threshold shift is the vacuum step of a blank, which is the same stack with a layer of HfO₂, less this stack's.", "check_against_measurements": "This method missed its check: for six elements, differences between mean shifts were 0.32 V off, where 0.25 was allowed and predicting no change gives 0.44. That supports a large change's direction, and not its size. The other quantities are unchecked. No measured shift was compared for Ca. No measured shift was compared for Na.", "limits": "There is no silicon channel, gate metal or fixed charge, and the layer was put at the interface by hand. The potentials have no explicit long-range electrostatics. PET-MAD's energies favour large dipoles more than r²SCAN's do, so it probably exaggerates differences between layers. The slab's free faces can set its gap. The melt's height is fixed by an assumed volume for each oxide, which the added thickness mostly repeats.", "note": "This is one small glass. Its step scatters from glass to glass by 0.6 to 1.2 V, depending on the layer, so only the mean of many is a prediction. A state's shares are as the DFT code divides it among the atoms, and another division would give other shares.", "zero_of_the_shifts": "The blank only adds HfO₂ to HfO₂, which should shift nothing, yet its vacuum step lies 0.26 ± 0.05 V from that of the stack with no layer, for an unknown cause. So the zero of these shifts is unsure by about that much, and those from the blank were mostly more negative than the measured ones.", "threshold_shift_of_all_cells_V": {"mean": -1.138, "standard_error": 0.086, "cells": 128, "mean_from_the_stack_with_no_layer": -0.874}, "r2SCAN": {"vacuum_step_hafnia_less_silica_eV": -0.982, "slab_gap_eV": 4.054, "highest_filled_state_shares": {"O": 0.94, "Si": 0.03, "Hf": 0.0, "Ca": 0.02, "Na": 0.01}, "lowest_empty_state_shares": {"O": 0.42, "Si": 0.0, "Hf": 0.57, "Ca": 0.01, "Na": 0.0}, "threshold_shift_V": 0.215, "largest_force_left_eV_per_angstrom": 0.091, "dopants": {"Ca": {"effective_coordination_number": 4.9, "oxygen_bond_angstrom": 2.346, "share_of_its_oxygens_on_Si": 0.57, "share_of_its_oxygens_on_Hf": 0.65}, "Na": {"effective_coordination_number": 4.67, "oxygen_bond_angstrom": 2.362, "share_of_its_oxygens_on_Si": 0.3, "share_of_its_oxygens_on_Hf": 0.7}}, "Si_O_Si_bridges": 42, "oxygens_on_one_Si": 12, "O_O_bonds": 0}, "structure_from_the_learned_potentials": {"cell_angstrom": [10.5, 10.5, 29.0], "elements": "O Si Si O O Si Si O O Si O O O O O O Si Si O O O O O Si O O O O O Si O O Si Si Si O O O O O Si O Si O O Si O Si O O O O O O Si Si Si O Si O Si O O O O O Si Si Si O O O O O Hf O O O O O Hf O Hf O Hf O O O O Hf O O O O O Hf O Hf Hf O Hf O O Hf Hf O O O O Hf O O Hf O O Hf Hf O Hf Hf O Hf Hf O O O Hf O O O O Hf O Hf O O Hf Hf O O O O O O O Ca O Ca O O Ca Ca Ca Na Ca O O Na O", "tags": "100010010110110111110011000011111010011100101100100110011100101100100111222212212121221211222221122221211212112212211212111111212112211222111111111111111111111", "positions_angstrom": [[0.434, 3.85, 10.662], [0.858, 0.258, 6.842], [0.683, 7.931, 6.495], [0.767, 7.976, 8.125], [7.941, 2.153, 13.546], [5.648, 7.048, 6.749], [1.409, 3.101, 6.908], [4.864, 4.895, 12.625], [6.904, 7.275, 5.697], [3.023, 0.955, 11.849], [0.094, 8.561, 12.31], [8.52, 2.298, 8.37], [3.874, 0.885, 15.577], [6.47, 0.469, 11.99], [2.857, 6.079, 8.214], [2.199, 10.217, 12.544], [0.466, 5.275, 11.473], [7.869, 1.271, 12.247], [8.268, 8.199, 11.214], [1.939, 8.811, 10.413], [10.346, 3.455, 6.649], [1.143, 9.414, 5.96], [1.792, 2.602, 14.785], [9.434, 9.278, 11.425], [4.306, 6.373, 6.093], [8.108, 4.556, 7.148], [7.948, 8.412, 7.781], [8.141, 2.042, 5.897], [9.037, 0.114, 12.236], [7.426, 2.483, 9.561], [9.466, 5.918, 11.64], [1.49, 6.211, 10.574], [5.228, 6.312, 12.0], [8.178, 8.204, 6.161], [5.716, 0.323, 10.563], [1.36, 10.481, 8.365], [1.685, 6.778, 5.967], [2.072, 1.87, 10.938], [4.15, 0.272, 10.915], [2.361, 7.685, 13.057], [8.206, 0.493, 6.45], [6.148, 6.028, 7.897], [0.446, 9.918, 16.056], [6.993, 0.261, 7.545], [3.66, 1.735, 13.115], [1.7, 8.696, 12.034], [1.627, 2.932, 8.495], [8.802, 3.104, 6.974], [10.015, 9.602, 9.952], [5.395, 8.51, 7.478], [6.852, 3.969, 9.4], [8.198, 2.205, 10.946], [4.178, 6.572, 10.666], [9.749, 0.4, 6.965], [2.838, 5.842, 6.62], [1.804, 3.202, 10.054], [8.191, 6.609, 10.889], [6.753, 6.186, 11.412], [6.639, 9.308, 8.214], [1.596, 1.596, 6.274], [3.399, 2.179, 14.702], [2.412, 4.269, 6.335], [5.128, 7.419, 13.211], [6.07, 1.591, 9.631], [9.667, 7.594, 5.971], [8.064, 9.692, 5.456], [2.958, 5.849, 9.864], [0.899, 9.18, 9.216], [7.376, 5.182, 8.466], [8.348, 6.141, 9.342], [10.348, 0.894, 15.704], [3.048, 4.236, 10.173], [4.642, 6.51, 21.733], [4.312, 8.259, 23.544], [3.164, 10.01, 23.118], [7.121, 4.76, 23.498], [9.962, 4.293, 15.405], [9.566, 8.263, 23.541], [7.164, 10.013, 21.538], [9.928, 8.841, 15.392], [0.5, 1.26, 22.011], [0.065, 7.101, 17.31], [5.757, 4.759, 22.019], [8.411, 6.637, 15.583], [3.167, 3.01, 23.115], [1.869, 4.765, 23.494], [4.21, 6.226, 17.694], [7.17, 6.504, 21.536], [8.657, 8.041, 19.192], [7.27, 9.856, 19.126], [4.64, 3.01, 21.725], [4.638, 10.013, 21.733], [9.891, 6.514, 21.728], [1.868, 1.26, 23.484], [9.565, 4.765, 23.544], [1.512, 10.059, 19.364], [0.635, 8.304, 19.979], [8.42, 6.51, 23.121], [5.755, 1.262, 22.023], [9.563, 1.256, 23.539], [8.418, 3.011, 23.126], [8.089, 2.766, 17.085], [1.914, 3.014, 21.532], [1.739, 2.998, 19.266], [3.697, 6.042, 19.676], [7.17, 3.011, 21.54], [0.251, 10.028, 17.732], [9.89, 3.014, 21.736], [0.63, 1.326, 19.926], [8.8, 8.094, 16.962], [9.884, 10.01, 21.723], [7.124, 8.26, 23.49], [9.292, 1.32, 17.597], [1.914, 10.007, 21.531], [1.919, 6.51, 21.531], [8.347, 4.707, 16.584], [10.472, 6.549, 19.211], [4.309, 1.265, 23.544], [2.62, 7.363, 17.009], [3.167, 6.509, 23.119], [5.727, 5.191, 19.77], [3.974, 10.279, 17.346], [1.332, 3.941, 16.222], [5.928, 8.25, 19.95], [0.436, 4.64, 19.911], [1.941, 9.326, 15.86], [0.505, 4.764, 22.017], [1.975, 5.855, 15.701], [1.871, 8.262, 23.488], [4.272, 8.461, 16.18], [0.247, 2.933, 17.747], [8.418, 10.009, 23.12], [7.121, 1.264, 23.499], [7.01, 6.684, 19.258], [3.281, 4.246, 19.828], [4.311, 4.756, 23.539], [0.504, 8.264, 22.013], [5.753, 8.261, 22.019], [6.495, 4.791, 16.024], [5.595, 0.104, 18.367], [8.59, 5.46, 18.499], [8.34, 1.012, 19.352], [2.788, 0.983, 18.541], [1.958, 6.415, 18.71], [6.228, 9.508, 9.758], [10.444, 6.689, 14.443], [4.131, 3.542, 15.087], [3.046, 5.421, 13.669], [0.94, 5.049, 12.98], [2.931, 8.883, 18.452], [3.758, 9.177, 14.136], [5.976, 6.919, 15.537], [4.853, 3.985, 17.302], [8.611, 3.346, 19.786], [10.083, 2.402, 14.033], [8.139, 10.035, 17.262], [2.695, 3.512, 17.533], [6.143, 3.598, 13.932], [6.852, 7.571, 17.484]]}, "structure_after_r2SCAN": {"cell_angstrom": [10.5, 10.5, 29.0], "elements": "O Si Si O O Si Si O O Si O O O O O O Si Si O O O O O Si O O O O O Si O O Si Si Si O O O O O Si O Si O O Si O Si O O O O O O Si Si Si O Si O Si O O O O O Si Si Si O O O O O Hf O O O O O Hf O Hf O Hf O O O O Hf O O O O O Hf O Hf Hf O Hf O O Hf Hf O O O O Hf O O Hf O O Hf Hf O Hf Hf O Hf Hf O O O Hf O O O O Hf O Hf O O Hf Hf O O O O O O O Ca O Ca O O Ca Ca Ca Na Ca O O Na O", "tags": "100010010110110111110011000011111010011100101100100110011100101100100111222212212121221211222221122221211212112212211212111111212112211222111111111111111111111", "positions_angstrom": [[0.414, 3.793, 10.627], [0.858, 0.258, 6.842], [0.683, 7.931, 6.495], [0.767, 7.976, 8.125], [8.016, 2.106, 13.538], [5.648, 7.048, 6.749], [1.409, 3.101, 6.908], [4.931, 4.73, 12.455], [6.904, 7.275, 5.697], [3.061, 0.891, 11.803], [0.133, 8.534, 12.283], [8.52, 2.298, 8.37], [3.975, 0.757, 15.486], [6.467, 0.456, 11.989], [2.857, 6.079, 8.214], [2.242, 10.161, 12.512], [0.481, 5.22, 11.425], [7.883, 1.235, 12.24], [8.297, 8.152, 11.209], [1.954, 8.782, 10.379], [10.346, 3.455, 6.649], [1.143, 9.414, 5.96], [1.917, 2.482, 14.671], [9.455, 9.236, 11.42], [4.306, 6.373, 6.093], [8.108, 4.556, 7.148], [7.948, 8.412, 7.781], [8.141, 2.042, 5.897], [9.039, 0.069, 12.221], [7.43, 2.484, 9.564], [9.491, 5.867, 11.625], [1.47, 6.173, 10.51], [5.266, 6.182, 11.91], [8.178, 8.204, 6.161], [5.734, 0.313, 10.548], [1.36, 10.481, 8.365], [1.685, 6.778, 5.967], [2.075, 1.829, 10.946], [4.159, 0.217, 10.83], [2.42, 7.597, 12.951], [8.206, 0.493, 6.45], [6.148, 6.028, 7.897], [0.568, 9.729, 15.872], [6.993, 0.261, 7.545], [3.78, 1.639, 13.033], [1.733, 8.647, 11.997], [1.627, 2.932, 8.495], [8.802, 3.104, 6.974], [10.016, 9.593, 9.948], [5.395, 8.51, 7.478], [6.852, 3.969, 9.4], [8.202, 2.172, 10.939], [4.19, 6.514, 10.625], [9.749, 0.4, 6.965], [2.838, 5.842, 6.62], [1.801, 3.158, 10.056], [8.234, 6.57, 10.86], [6.783, 6.14, 11.325], [6.639, 9.308, 8.214], [1.596, 1.596, 6.274], [3.522, 2.064, 14.62], [2.412, 4.269, 6.335], [5.146, 7.228, 13.168], [6.079, 1.584, 9.622], [9.667, 7.594, 5.971], [8.064, 9.692, 5.456], [2.95, 5.809, 9.845], [0.899, 9.18, 9.216], [7.376, 5.182, 8.466], [8.396, 6.124, 9.306], [10.491, 0.711, 15.521], [3.035, 4.202, 10.182], [4.795, 6.321, 21.541], [4.465, 8.07, 23.352], [3.316, 9.821, 22.926], [7.274, 4.571, 23.306], [10.092, 4.134, 15.257], [9.718, 8.074, 23.349], [7.316, 9.824, 21.346], [10.016, 8.675, 15.23], [0.652, 1.071, 21.82], [0.156, 6.871, 17.109], [5.909, 4.57, 21.828], [8.5, 6.451, 15.425], [3.319, 2.82, 22.924], [2.021, 4.576, 23.302], [4.364, 6.088, 17.543], [7.322, 6.315, 21.344], [8.796, 7.84, 19.01], [7.427, 9.673, 18.968], [4.792, 2.821, 21.533], [4.791, 9.824, 21.542], [10.044, 6.324, 21.536], [2.02, 1.071, 23.292], [9.717, 4.576, 23.352], [1.64, 9.877, 19.188], [0.77, 8.123, 19.787], [8.572, 6.321, 22.929], [5.907, 1.073, 21.831], [9.715, 1.067, 23.348], [8.571, 2.822, 22.934], [8.222, 2.574, 16.92], [2.067, 2.825, 21.34], [1.893, 2.792, 19.088], [3.813, 5.878, 19.522], [7.322, 2.822, 21.348], [0.397, 9.838, 17.544], [10.043, 2.825, 21.544], [0.755, 1.137, 19.74], [8.91, 7.913, 16.793], [10.037, 9.821, 21.531], [7.276, 8.071, 23.298], [9.427, 1.138, 17.43], [2.067, 9.818, 21.339], [2.071, 6.321, 21.34], [8.464, 4.517, 16.428], [10.607, 6.363, 19.023], [4.461, 1.076, 23.352], [2.788, 7.219, 16.851], [3.319, 6.32, 22.927], [5.857, 5.0, 19.579], [4.152, 10.141, 17.236], [1.451, 3.816, 16.106], [6.07, 8.072, 19.77], [0.581, 4.461, 19.718], [2.046, 9.099, 15.666], [0.658, 4.575, 21.825], [2.126, 5.717, 15.569], [2.024, 8.073, 23.296], [4.435, 8.36, 16.058], [0.382, 2.752, 17.59], [8.57, 9.82, 22.928], [7.273, 1.075, 23.307], [7.126, 6.496, 19.073], [3.418, 4.082, 19.651], [4.464, 4.567, 23.347], [0.656, 8.075, 21.821], [5.905, 8.072, 21.828], [6.605, 4.624, 15.926], [5.758, -0.013, 18.262], [8.703, 5.266, 18.329], [8.509, 0.822, 19.184], [2.944, 0.832, 18.426], [2.092, 6.263, 18.524], [6.272, 9.497, 9.764], [10.566, 6.538, 14.385], [4.261, 3.423, 14.99], [3.144, 5.281, 13.552], [1.021, 4.96, 12.897], [3.077, 8.74, 18.293], [3.866, 9.042, 14.028], [6.078, 6.743, 15.416], [4.992, 3.826, 17.234], [8.772, 3.153, 19.598], [10.217, 2.255, 13.891], [8.275, 9.86, 17.1], [2.832, 3.333, 17.369], [6.22, 3.508, 13.833], [6.967, 7.442, 17.328]]}, "run_times": ["melt and quench of 2 cells with the learned potential PET-MAD, 64 runs (159 atoms): 2,047 to 5,089 s each on 4 vCPUs (AMD EPYC, Intel Xeon).", "r²SCAN relaxation, 128 runs (159 atoms): 94 to 1,174 s each on 16 vCPUs (AMD EPYC, Intel Xeon).", "HSE06 single point, 4 runs (159 atoms): 416 to 817 s each on 16 vCPUs (AMD EPYC, Intel Xeon)."]}